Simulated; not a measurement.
{"formula": "BaZrMoN4", "space_group": "P2_1/m", "property": "band gap", "method": {"name": "HSE06, without phonons or spin–orbit coupling, but for the values that name the coupling", "program": "dft", "known_error": "In our tests on 150 semiconductors to which it gave 1 to 4 eV, HSE06 missed the measured gap by 0.3 eV on average, and was up to about 1 eV too narrow in ionic ones."}, "notes": ["Coordinates of k are in the reciprocal axes of the conventional cell."], "values": {"band_gap_eV": 2.65, "gap_type": "direct", "valence_top_at": "zone-boundary point k = (0.5, 0, 0)", "conduction_bottom_at": "zone-boundary point k = (0.5, 0, 0)", "least_direct_gap_eV": 2.65, "band_gap_with_spin_orbit_eV": 2.65}, "structure": {"cell": {"a": 5.767, "b": 5.866, "c": 7.367, "beta": 108.57}, "sites": [["Ba", "2e", 0.225, 0.25, 0.439], ["Zr", "2e", 0.321, 0.25, 0.9635], ["Mo", "2e", 0.7762, 0.25, 0.8472], ["N", "2e", -0.0002, 0.25, 0.0761], ["N", "2e", 0.9757, 0.25, 0.6942], ["N", "4f", 0.4559, 0.5125, 0.1773]], "relaxed_in": "r²SCAN", "starting_structure": "a calculated one from the Alexandria database"}, "ground_state": {"method": "r²SCAN", "program": "dft", "energy_above_hull_meV_per_atom": 63, "band_gap_eV": 1.99, "magnetic_order": "none"}, "notes_on_the_results": {"notes": ["Spin–orbit coupling doesn't change the gap in r²SCAN on this structure, and so is taken not to change HSE06's."]}, "run_times": {"this_property": ["HSE06 single point with band energies (14 atoms, 40 k-points, bands at 3 k-points): 19 s on 16 vCPUs (AMD EPYC).", "r²SCAN+SOC single point with band energies (14 atoms, 40 k-points, with a search for the band edges over many further k-points): 16 s on 16 vCPUs (AMD EPYC).", "Together these used 9.3 vCPU-minutes.", "Of these, the runs added for a study of the band edges with spin–orbit coupling (methods run: r²SCAN+SOC) used 4.3 vCPU-minutes.", "A calculation may also rest on runs that weren't added for it."]}}